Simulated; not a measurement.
{"pair": "Be–Bi", "atomic_numbers": [4, 83], "series": ["Short-range repulsion between Be and another atom", "Short-range repulsion between Bi and another atom"], "about": "The energy of two neutral atoms as they're pushed together, over that of the separate atoms in the same method. It sets how an ion scatters and slows in plasma etching, sputtering and implantation. Each value is that of the lowest electronic state found with the nuclei at rest. A real collision can be too fast to stay in that state, and can eject electrons, and in a solid the neighbours change the last few eV.", "method": "All-electron calculations in PySCF, spin-unrestricted, with scalar relativity (spin-free X2C), Gaussian nuclei, density fitting and no spin–orbit coupling. The basis is Dyall's uncontracted all-electron triple-zeta one, to which we added even-tempered diffuse functions, and d and f functions in its gaps. It has no counterpoise correction. Of the functionals, r²SCAN is the main one, and only ωB97M-V has a term for dispersion.", "search": "At each distance r²SCAN searched the spins and the numbers of filled σ, π, δ and φ orbitals, in the like double-zeta basis, with real orbitals and the symmetry C2v. It moved one electron at a time, tried the neighbouring distances' configurations and orbitals, and tried opposite spins on the two atoms. The other methods ranked up to twelve of its configurations within 2 eV of its lowest, in that basis. Its own lowest few and each of theirs were then run in the triple-zeta basis, where each method gives its lowest. They all start from r²SCAN's orbitals, so they can miss a state that it puts higher or lacks, as where Hartree–Fock would part the two spins further, or slide into another of the same symmetry. No solution's stability was tested, so one may be a saddle point, and too high. For each free atom, up to eight within 2 eV were run in every method. A d-block atom was also run from every high-spin filling of its s and d orbitals, and of their hybrids. Under about 100 eV, Hartree–Fock then made a like search of its own for the pair, and gives the lower of its two results. MP2 and CCSD(T) weren't run on that search's states.", "correlated_methods": "CCSD(T) is unrestricted MP2 in the triple-zeta basis, plus the difference between CCSD(T) and MP2 in the double-zeta one, without its highest empty orbitals. For the pair it's the lowest over the configurations that are lowest in r²SCAN, ωB97M-V or MP2. A run with an amplitude over 0.6 has broken down, and isn't counted, for the pair or for an atom. CCSD(T) also needs the same Hartree–Fock determinant in both bases. So under 100 eV it isn't given where a jump in the difference between their MP2 correlation energies suggests otherwise, as at about 0.2% of points. MP2 and CCSD(T) correlate the outer 17 of the 87 electrons, and are given only at distances where a gap still lies between those and the rest. In MP2 tests of four heavy pairs that freeze shallow shells, that raised the repulsion by up to 4% at 20 to 110 eV, and by up to 16% at a few eV.", "formulas": "ZBL, Kr–C and Molière aren't calculations of this pair. They're the general screened Coulomb formulas that simulators of sputtering and implantation use, with the last two on Firsov's screening length, as in SDTrimSP's manual (Mutzke et al., report IPP 2019-02).", "numerical_checks": "A sample of 89 pairs was searched again, about twice as widely. Atoms with open d shells are the hardest to search, and there is one such atom in 39 of those pairs, and two in 14. Of the sample's 1845 distances, the second search was over 0.05 eV lower at 5 (at worst by 0.08 eV, for Mg–La at 2.2 Å, or 4% of its energy of 2.11 eV), and the first at 4 (at worst by 0.12 eV, for Br–Zr at 2 Å, or 7.1% of its energy of -1.67 eV). At 24 test geometries of 12 pairs, a much finer grid, exact integrals on the same density, and dropping fewer nearly dependent functions each moved r²SCAN's repulsion by at most 0.004 eV, and at most 0.7%.", "lab_check": "This sort of pair hasn't been checked against measurements, which we have only for pairs of noble gases. Pairs of noble gases missed our check against 26 curves of 14 pairs, which were fitted to the scattering of fast beams between 1954 and 1974, and mostly come from one review (Leonas, Sov. Phys. Usp. 15, 266 (1973)). At the middles of those curves, from 0.4 to 78 eV, r²SCAN's closest approach is off by a mean 5.4% (the mark was 5%, the signed mean is +3.7% and the worst 13%), CCSD(T)'s by 5.4% and the ZBL formula's by 9.7%. In its changes between pairs, of a mean 0.61 Å, r²SCAN is off by 21% (the mark was a third), with the right sign in 219 of the 222 over 0.1 Å.", "doubts": ["All the methods lack spin–orbit coupling, which is strong in Bi. In rough tests of six pairs with W, Pt, Pb or Bi (smeared r²SCAN without spin, in the double-zeta basis), it raised the repulsion by 8 to 48% at 2 to 5 eV, and moved it by up to 5% near 35 eV, and by at most 0.6% over 200 eV. So the last few eV are probably too low, and the free atom's spin needn't be the real one's."], "free_atoms_in_r²SCAN": {"Be": {"spin": 0, "highest_filled_level_eV": -5.75}, "Bi": {"spin": 3, "highest_filled_level_eV": -5.56}}, "energies_eV": [{"distance_Å": 0.15, "r²SCAN": 9532.6, "LDA": 9527.2, "PBE0": 9530.5, "ωB97M-V": 9531.4, "Hartree–Fock": 9531.7, "ZBL": 10669.6, "Kr–C": 9881.2, "Molière": 9502.8}, {"distance_Å": 0.2, "r²SCAN": 5327.3, "LDA": 5322.6, "PBE0": 5326.0, "ωB97M-V": 5326.8, "Hartree–Fock": 5327.2, "ZBL": 6080.2, "Kr–C": 5589.6, "Molière": 5447.6}, {"distance_Å": 0.25, "r²SCAN": 3323.0, "LDA": 3317.7, "PBE0": 3322.0, "ωB97M-V": 3323.2, "Hartree–Fock": 3325.0, "ZBL": 3766.0, "Kr–C": 3452.5, "Molière": 3449.9}, {"distance_Å": 0.3, "r²SCAN": 2205.7, "LDA": 2200.3, "PBE0": 2205.0, "ωB97M-V": 2206.1, "Hartree–Fock": 2209.3, "MP2": 2208.7, "CCSD(T)": 2208.8, "ZBL": 2467.7, "Kr–C": 2257.3, "Molière": 2334.1}, {"distance_Å": 0.35, "r²SCAN": 1513.4, "LDA": 1508.6, "PBE0": 1512.9, "ωB97M-V": 1513.7, "Hartree–Fock": 1516.9, "MP2": 1516.2, "CCSD(T)": 1516.3, "ZBL": 1685.9, "Kr–C": 1536.8, "Molière": 1652.8}, {"distance_Å": 0.4, "r²SCAN": 1070.0, "LDA": 1065.7, "PBE0": 1069.6, "ωB97M-V": 1070.3, "Hartree–Fock": 1073.3, "MP2": 1072.6, "CCSD(T)": 1072.5, "ZBL": 1190.0, "Kr–C": 1079.0, "Molière": 1208.5}, {"distance_Å": 0.45, "r²SCAN": 780.0, "LDA": 776.0, "PBE0": 779.7, "ωB97M-V": 780.3, "Hartree–Fock": 783.3, "MP2": 782.5, "CCSD(T)": 782.5, "ZBL": 862.3, "Kr–C": 776.6, "Molière": 904.4}, {"distance_Å": 0.5, "r²SCAN": 583.9, "LDA": 580.0, "PBE0": 583.7, "ωB97M-V": 584.3, "Hartree–Fock": 587.5, "MP2": 586.5, "CCSD(T)": 586.6, "ZBL": 638.5, "Kr–C": 570.5, "Molière": 688.5}, {"distance_Å": 0.6, "r²SCAN": 344.9, "LDA": 340.9, "PBE0": 344.6, "ωB97M-V": 345.2, "Hartree–Fock": 348.9, "MP2": 347.3, "CCSD(T)": 347.5, "ZBL": 368.5, "Kr–C": 323.6, "Molière": 413.8}, {"distance_Å": 0.7, "r²SCAN": 208.3, "LDA": 205.2, "PBE0": 208.1, "ωB97M-V": 208.5, "Hartree–Fock": 211.5, "MP2": 209.8, "CCSD(T)": 210.1, "ZBL": 224.0, "Kr–C": 193.2, "Molière": 257.1}, {"distance_Å": 0.8, "r²SCAN": 129.4, "LDA": 126.9, "PBE0": 129.2, "ωB97M-V": 129.5, "Hartree–Fock": 132.1, "MP2": 130.3, "CCSD(T)": 130.6, "ZBL": 141.5, "Kr–C": 120.0, "Molière": 163.3}, {"distance_Å": 0.9, "r²SCAN": 82.6, "LDA": 80.35, "PBE0": 82.49, "ωB97M-V": 82.69, "Hartree–Fock": 85.06, "MP2": 83.22, "CCSD(T)": 83.58, "ZBL": 92.12, "Kr–C": 76.72, "Molière": 105.5}, {"distance_Å": 1.0, "r²SCAN": 54.07, "LDA": 52.13, "PBE0": 54.02, "ωB97M-V": 54.19, "Hartree–Fock": 56.39, "MP2": 54.54, "CCSD(T)": 54.91, "ZBL": 61.41, "Kr–C": 50.18, "Molière": 69.01}, {"distance_Å": 1.1, "r²SCAN": 36.15, "LDA": 34.41, "PBE0": 36.14, "ωB97M-V": 36.29, "Hartree–Fock": 38.41, "MP2": 36.54, "CCSD(T)": 36.91, "ZBL": 41.78, "Kr–C": 33.39, "Molière": 45.61}, {"distance_Å": 1.2, "r²SCAN": 24.49, "LDA": 22.91, "PBE0": 24.5, "ωB97M-V": 24.65, "Hartree–Fock": 26.72, "MP2": 24.83, "CCSD(T)": 25.2, "ZBL": 28.93, "Kr–C": 22.52, "Molière": 30.39}, {"distance_Å": 1.3, "r²SCAN": 16.68, "LDA": 15.23, "PBE0": 16.7, "ωB97M-V": 16.85, "Hartree–Fock": 18.87, "MP2": 17.01, "CCSD(T)": 17.35, "ZBL": 20.35, "Kr–C": 15.35, "Molière": 20.4}, {"distance_Å": 1.4, "r²SCAN": 11.35, "LDA": 10.0, "PBE0": 11.37, "ωB97M-V": 11.52, "Hartree–Fock": 13.47, "MP2": 11.67, "CCSD(T)": 11.99, "ZBL": 14.52, "Kr–C": 10.55, "Molière": 13.77}, {"distance_Å": 1.5, "r²SCAN": 7.325, "LDA": 6.173, "PBE0": 7.374, "ωB97M-V": 7.577, "Hartree–Fock": 9.426, "MP2": 7.648, "CCSD(T)": 7.907, "ZBL": 10.5, "Kr–C": 7.299, "Molière": 9.342}, {"distance_Å": 1.6, "r²SCAN": 4.477, "LDA": 3.404, "PBE0": 4.523, "ωB97M-V": 4.726, "Hartree–Fock": 6.487, "MP2": 4.748, "CCSD(T)": 4.984, "ZBL": 7.69, "Kr–C": 5.079, "Molière": 6.367}, {"distance_Å": 1.8, "r²SCAN": 1.134, "LDA": 0.192, "PBE0": 1.182, "ωB97M-V": 1.391, "Hartree–Fock": 2.974, "MP2": 1.472, "CCSD(T)": 1.67, "ZBL": 4.261, "Kr–C": 2.493, "Molière": 2.991}, {"distance_Å": 2.0, "r²SCAN": -0.304, "LDA": -1.152, "PBE0": -0.247, "ωB97M-V": -0.026, "Hartree–Fock": 0.876, "MP2": 0.224, "CCSD(T)": 0.225, "ZBL": 2.454, "Kr–C": 1.241, "Molière": 1.423}, {"distance_Å": 2.2, "r²SCAN": -0.853, "LDA": -1.519, "PBE0": -0.765, "ωB97M-V": -0.441, "Hartree–Fock": -0.057, "MP2": -0.463, "CCSD(T)": -0.257, "ZBL": 1.459, "Kr–C": 0.624, "Molière": 0.684}], "closest_approach": {"about": "The turning point of a head-on collision with that energy in the centre-of-mass frame, by interpolating each method's energies.", "values": [{"energy_eV": 1, "distance_Å": {"r²SCAN": 1.813, "LDA": 1.731, "PBE0": 1.818, "ωB97M-V": 1.839, "Hartree–Fock": 1.984, "MP2": 1.859, "CCSD(T)": 1.87, "ZBL": 2.352, "Kr–C": 2.063, "Molière": 2.096}, "formulas'_errors_in_%_of_r²SCAN's_distance": {"ZBL": 29.7, "Kr–C": 13.8, "Molière": 15.6}, "of_the_methods_but_Hartree–Fock": {"spread_in_%_of_r²SCAN's_distance": 7.6, "against_ZBL": "all stop the atoms closer together"}}, {"energy_eV": 3, "distance_Å": {"r²SCAN": 1.669, "LDA": 1.618, "PBE0": 1.672, "ωB97M-V": 1.683, "Hartree–Fock": 1.798, "MP2": 1.684, "CCSD(T)": 1.7, "ZBL": 1.926, "Kr–C": 1.748, "Molière": 1.799}, "formulas'_errors_in_%_of_r²SCAN's_distance": {"ZBL": 15.3, "Kr–C": 4.7, "Molière": 7.8}, "of_the_methods_but_Hartree–Fock": {"spread_in_%_of_r²SCAN's_distance": 4.9, "against_ZBL": "all stop the atoms closer together"}}, {"energy_eV": 10, "distance_Å": {"r²SCAN": 1.43, "LDA": 1.4, "PBE0": 1.431, "ωB97M-V": 1.435, "Hartree–Fock": 1.484, "MP2": 1.438, "CCSD(T)": 1.445, "ZBL": 1.515, "Kr–C": 1.414, "Molière": 1.482}, "formulas'_errors_in_%_of_r²SCAN's_distance": {"ZBL": 6.0, "Kr–C": -1.1, "Molière": 3.6}, "of_the_methods_but_Hartree–Fock": {"spread_in_%_of_r²SCAN's_distance": 3.1, "against_ZBL": "all stop the atoms closer together"}}, {"energy_eV": 30, "distance_Å": {"r²SCAN": 1.148, "LDA": 1.134, "PBE0": 1.148, "ωB97M-V": 1.149, "Hartree–Fock": 1.168, "MP2": 1.151, "CCSD(T)": 1.154, "ZBL": 1.19, "Kr–C": 1.127, "Molière": 1.203}, "formulas'_errors_in_%_of_r²SCAN's_distance": {"ZBL": 3.7, "Kr–C": -1.8, "Molière": 4.8}, "of_the_methods_but_Hartree–Fock": {"spread_in_%_of_r²SCAN's_distance": 1.8, "against_ZBL": "all stop the atoms closer together"}}, {"energy_eV": 100, "distance_Å": {"r²SCAN": 0.857, "LDA": 0.851, "PBE0": 0.856, "ωB97M-V": 0.857, "Hartree–Fock": 0.862, "MP2": 0.858, "CCSD(T)": 0.859, "ZBL": 0.88, "Kr–C": 0.84, "Molière": 0.912}, "formulas'_errors_in_%_of_r²SCAN's_distance": {"ZBL": 2.8, "Kr–C": -1.9, "Molière": 6.5}, "of_the_methods_but_Hartree–Fock": {"spread_in_%_of_r²SCAN's_distance": 0.9, "against_ZBL": "all stop the atoms closer together"}}, {"energy_eV": 300, "distance_Å": {"r²SCAN": 0.627, "LDA": 0.625, "PBE0": 0.627, "ωB97M-V": 0.627, "Hartree–Fock": 0.63, "MP2": 0.629, "CCSD(T)": 0.629, "ZBL": 0.64, "Kr–C": 0.614, "Molière": 0.667}, "formulas'_errors_in_%_of_r²SCAN's_distance": {"ZBL": 2.1, "Kr–C": -2.1, "Molière": 6.3}, "of_the_methods_but_Hartree–Fock": {"spread_in_%_of_r²SCAN's_distance": 0.6, "against_ZBL": "all stop the atoms closer together"}}, {"energy_eV": 1000, "distance_Å": {"r²SCAN": 0.4103, "LDA": 0.4097, "PBE0": 0.4103, "ωB97M-V": 0.4104, "Hartree–Fock": 0.4108, "MP2": 0.4107, "CCSD(T)": 0.4107, "ZBL": 0.4265, "Kr–C": 0.4113, "Molière": 0.4323}, "formulas'_errors_in_%_of_r²SCAN's_distance": {"ZBL": 3.9, "Kr–C": 0.2, "Molière": 5.3}, "of_the_methods_but_Hartree–Fock": {"spread_in_%_of_r²SCAN's_distance": 0.3, "against_ZBL": "all stop the atoms closer together"}}, {"energy_eV": 3000, "distance_Å": {"r²SCAN": 0.2619, "LDA": 0.2617, "PBE0": 0.2619, "ωB97M-V": 0.2619, "Hartree–Fock": 0.262, "ZBL": 0.2762, "Kr–C": 0.2659, "Molière": 0.2671}, "formulas'_errors_in_%_of_r²SCAN's_distance": {"ZBL": 5.4, "Kr–C": 1.5, "Molière": 2.0}, "of_the_methods_but_Hartree–Fock": {"spread_in_%_of_r²SCAN's_distance": 0.1, "against_ZBL": "all stop the atoms closer together"}}]}, "momentum_transfer_cross_section": {"about": "The classical scattering integral of 1 − cos θ over the impact area, at that energy in the centre-of-mass frame, by our own quadrature. A calculated curve counts only where it's positive, so the pair's attraction is left out. The nuclear stopping is the energy that the moving atom loses to one at rest, integrated over the impact area, and so is that area times half its loss in a head-on collision. It's for the elements' mean masses, and leaves out electronic stopping.", "values": [{"energy_eV": 100, "area_Å²": {"r²SCAN": 2.8, "LDA": 2.76, "PBE0": 2.8, "ωB97M-V": 2.8, "Hartree–Fock": 2.85, "MP2": 2.81, "CCSD(T)": 2.82, "ZBL": 2.95, "Kr–C": 2.68, "Molière": 3.13}, "formulas'_errors_in_%_of_r²SCAN's_area": {"ZBL": 5.2, "Kr–C": -4.4, "Molière": 11.6}, "nuclear_stopping": {"Be on Bi": {"energy_in_the_laboratory_eV": 104, "eV_Å²": {"r²SCAN": 23.2, "ZBL": 24.4}}, "Bi on Be": {"energy_in_the_laboratory_eV": 2419, "eV_Å²": {"r²SCAN": 537.0, "ZBL": 565.0}}}}, {"energy_eV": 300, "area_Å²": {"r²SCAN": 1.55, "LDA": 1.54, "PBE0": 1.55, "ωB97M-V": 1.55, "Hartree–Fock": 1.56, "MP2": 1.56, "CCSD(T)": 1.56, "ZBL": 1.62, "Kr–C": 1.48, "Molière": 1.76}, "formulas'_errors_in_%_of_r²SCAN's_area": {"ZBL": 4.2, "Kr–C": -4.4, "Molière": 13.4}, "nuclear_stopping": {"Be on Bi": {"energy_in_the_laboratory_eV": 313, "eV_Å²": {"r²SCAN": 38.5, "ZBL": 40.2}}, "Bi on Be": {"energy_in_the_laboratory_eV": 7257, "eV_Å²": {"r²SCAN": 894.0, "ZBL": 931.0}}}}, {"energy_eV": 1000, "area_Å²": {"r²SCAN": 0.713, "LDA": 0.71, "PBE0": 0.712, "ωB97M-V": 0.713, "Hartree–Fock": 0.715, "MP2": 0.715, "CCSD(T)": 0.715, "ZBL": 0.756, "Kr–C": 0.701, "Molière": 0.803}, "formulas'_errors_in_%_of_r²SCAN's_area": {"ZBL": 6.1, "Kr–C": -1.7, "Molière": 12.7}, "nuclear_stopping": {"Be on Bi": {"energy_in_the_laboratory_eV": 1043, "eV_Å²": {"r²SCAN": 58.9, "ZBL": 62.5}}, "Bi on Be": {"energy_in_the_laboratory_eV": 24189, "eV_Å²": {"r²SCAN": 1370.0, "ZBL": 1450.0}}}}, {"energy_eV": 3000, "area_Å²": {"r²SCAN": 0.309, "LDA": 0.309, "PBE0": 0.309, "ωB97M-V": 0.309, "Hartree–Fock": 0.31, "ZBL": 0.337, "Kr–C": 0.314, "Molière": 0.332}, "formulas'_errors_in_%_of_r²SCAN's_area": {"ZBL": 9.1, "Kr–C": 1.4, "Molière": 7.3}, "nuclear_stopping": {"Be on Bi": {"energy_in_the_laboratory_eV": 3129, "eV_Å²": {"r²SCAN": 76.7, "ZBL": 83.7}}, "Bi on Be": {"energy_in_the_laboratory_eV": 72566, "eV_Å²": {"r²SCAN": 1780.0, "ZBL": 1940.0}}}}]}, "electronic_states": {"about": "In r²SCAN. The screening is the energy as a share of the bare nuclei's repulsion. The spin is the excess of electrons with one spin over those with the other, or 2S. Where S² is well over S(S + 1), the determinant mixes several spin states, and its spin needn't be the true ground state's. Other methods' spins are given where their lowest configuration's differs. A dipole is positive if the second atom's end is. The next configuration's energy is over the lowest's, and is given only where one that was run lies within 1 eV. It has to differ in its numbers of σ, π, δ or φ electrons, or of doubly filled orbitals.", "values": [{"distance_Å": 0.15, "screening": 0.299, "electrons": "31 σ, 36 π, 16 δ, 4 φ", "spin": 1, "S²": 0.75, "highest_filled_level_eV": -2.28, "dipole_D": 2.62, "starts_tried": 7}, {"distance_Å": 0.2, "screening": 0.223, "electrons": "31 σ, 36 π, 16 δ, 4 φ", "spin": 1, "S²": 0.75, "highest_filled_level_eV": -2.3, "dipole_D": 2.91, "starts_tried": 8}, {"distance_Å": 0.25, "screening": 0.174, "electrons": "31 σ, 36 π, 16 δ, 4 φ", "spin": 1, "S²": 0.75, "highest_filled_level_eV": -2.34, "dipole_D": 3.23, "starts_tried": 8}, {"distance_Å": 0.3, "screening": 0.138, "electrons": "31 σ, 36 π, 16 δ, 4 φ", "spin": 1, "S²": 0.75, "highest_filled_level_eV": -2.47, "dipole_D": 3.16, "starts_tried": 8}, {"distance_Å": 0.35, "screening": 0.111, "electrons": "31 σ, 36 π, 16 δ, 4 φ", "spin": 1, "S²": 0.75, "highest_filled_level_eV": -2.74, "dipole_D": 1.47, "starts_tried": 6}, {"distance_Å": 0.4, "screening": 0.0895, "electrons": "31 σ, 36 π, 16 δ, 4 φ", "spin": 1, "S²": 0.75, "highest_filled_level_eV": -2.89, "dipole_D": -0.26, "starts_tried": 6}, {"distance_Å": 0.45, "screening": 0.0734, "electrons": "31 σ, 36 π, 16 δ, 4 φ", "spin": 1, "S²": 0.75, "highest_filled_level_eV": -3.04, "dipole_D": -1.66, "starts_tried": 7}, {"distance_Å": 0.5, "screening": 0.0611, "electrons": "31 σ, 36 π, 16 δ, 4 φ", "spin": 1, "S²": 0.75, "highest_filled_level_eV": -4.2, "dipole_D": -1.46, "starts_tried": 6}, {"distance_Å": 0.6, "screening": 0.0433, "electrons": "31 σ, 36 π, 16 δ, 4 φ", "spin": 1, "S²": 0.75, "highest_filled_level_eV": -6.92, "dipole_D": -0.95, "next_configuration_eV": 0.15, "starts_tried": 6}, {"distance_Å": 0.7, "screening": 0.0305, "electrons": "32 σ, 35 π, 16 δ, 4 φ", "spin": 1, "S²": 0.76, "highest_filled_level_eV": -6.24, "dipole_D": 0.48, "next_configuration_eV": 0.8, "starts_tried": 6}, {"distance_Å": 0.8, "screening": 0.0217, "electrons": "32 σ, 35 π, 16 δ, 4 φ", "spin": 1, "S²": 0.76, "highest_filled_level_eV": -6.39, "dipole_D": 1.03, "next_configuration_eV": 0.2, "starts_tried": 6}, {"distance_Å": 0.9, "screening": 0.0156, "electrons": "31 σ, 36 π, 16 δ, 4 φ", "spin": 1, "S²": 0.76, "highest_filled_level_eV": -6.4, "dipole_D": 0.52, "next_configuration_eV": 0.33, "starts_tried": 6}, {"distance_Å": 1.0, "screening": 0.0113, "electrons": "31 σ, 36 π, 16 δ, 4 φ", "spin": 1, "S²": 0.77, "highest_filled_level_eV": -6.35, "dipole_D": 0.71, "next_configuration_eV": 0.65, "starts_tried": 6}, {"distance_Å": 1.1, "screening": 0.00832, "electrons": "31 σ, 36 π, 16 δ, 4 φ", "spin": 1, "S²": 0.77, "highest_filled_level_eV": -6.25, "dipole_D": 0.71, "next_configuration_eV": 0.74, "starts_tried": 6}, {"distance_Å": 1.2, "screening": 0.00615, "electrons": "31 σ, 36 π, 16 δ, 4 φ", "spin": 1, "S²": 0.77, "highest_filled_level_eV": -6.09, "dipole_D": 0.46, "next_configuration_eV": 0.61, "starts_tried": 6}, {"distance_Å": 1.3, "screening": 0.00454, "electrons": "31 σ, 36 π, 16 δ, 4 φ", "spin": 1, "S²": 0.77, "highest_filled_level_eV": -5.88, "dipole_D": 0.02, "next_configuration_eV": 0.34, "starts_tried": 10}, {"distance_Å": 1.4, "screening": 0.00332, "electrons": "31 σ, 36 π, 16 δ, 4 φ", "spin": 1, "S²": 0.77, "highest_filled_level_eV": -5.65, "dipole_D": -0.52, "next_configuration_eV": 0.0, "starts_tried": 11}, {"distance_Å": 1.5, "screening": 0.0023, "electrons": "32 σ, 35 π, 16 δ, 4 φ", "spin": 1, "S²": 0.76, "highest_filled_level_eV": -5.65, "dipole_D": -0.9, "next_configuration_eV": 0.36, "starts_tried": 12}, {"distance_Å": 1.6, "screening": 0.0015, "electrons": "32 σ, 35 π, 16 δ, 4 φ", "spin": 1, "S²": 0.76, "highest_filled_level_eV": -5.42, "dipole_D": -1.32, "next_configuration_eV": 0.73, "starts_tried": 12}, {"distance_Å": 1.8, "screening": 0.000427, "electrons": "32 σ, 35 π, 16 δ, 4 φ", "spin": 1, "S²": 0.76, "highest_filled_level_eV": -5.02, "dipole_D": -1.85, "spin_in_other_methods": {"Hartree–Fock": 3}, "next_configuration_eV": 0.87, "starts_tried": 12}, {"distance_Å": 2.0, "screening": -0.000127, "electrons": "32 σ, 35 π, 16 δ, 4 φ", "spin": 1, "S²": 0.77, "highest_filled_level_eV": -4.72, "dipole_D": -2.07, "spin_in_other_methods": {"Hartree–Fock": 3}, "next_configuration_eV": 0.32, "starts_tried": 14}, {"distance_Å": 2.2, "screening": -0.000393, "electrons": "33 σ, 34 π, 16 δ, 4 φ", "spin": 3, "S²": 3.76, "highest_filled_level_eV": -4.38, "dipole_D": 0.87, "spin_in_other_methods": {"LDA": 1, "ωB97M-V": 1}, "next_configuration_eV": 0.11, "starts_tried": 14}]}, "convergence_with_the_basis": [{"distance_Å": 0.25, "r²SCAN_eV": {"double_zeta": 3335.5, "triple_zeta": 3323.0, "quadruple_zeta": 3321.3}, "triple_over_quadruple_in_%": 0.1}, {"distance_Å": 0.6, "r²SCAN_eV": {"double_zeta": 348.1, "triple_zeta": 344.9, "quadruple_zeta": 344.4}, "triple_over_quadruple_in_%": 0.1}, {"distance_Å": 1.2, "r²SCAN_eV": {"double_zeta": 24.94, "triple_zeta": 24.49, "quadruple_zeta": 24.42}, "triple_over_quadruple_in_%": 0.3}, {"distance_Å": 1.6, "r²SCAN_eV": {"double_zeta": 4.585, "triple_zeta": 4.477, "quadruple_zeta": 4.448}, "triple_over_quadruple_in_%": 0.7}], "against_VASP": {"about": "How close VASP's PAW files can come. These are other runs than those above: r²SCAN without spin and with Fermi smearing of 0.3 eV, for the pair and its atoms, so that both codes treat spin and occupations alike. The values are free energies. VASP had its PBE-made files, a cubic box of 11 Å and the stated cutoff. Its error is against PySCF with all electrons, and includes those of its frozen cores, its overlapping spheres, its cutoff and its box, and that of PySCF's basis. The box's reached 3.5% in tests with Cs, at 3 eV. VASP's error is given as a percentage only where the all-electron repulsion is over 3 eV. A null is a run that didn't converge or finish, as VASP's may not where its spheres overlap far.", "values": [{"distance_Å": 0.7, "all_electrons_eV": 207.3, "VASP_eV": {"Be and Bi at 400 eV": 88.1, "Be_sv and Bi_d at 400 eV": 165.5, "Be_sv_GW and Bi_sv_GW at 900 eV": 225.0}, "error_in_%": {"Be and Bi at 400 eV": -57.5, "Be_sv and Bi_d at 400 eV": -20.2, "Be_sv_GW and Bi_sv_GW at 900 eV": 8.5}}, {"distance_Å": 0.8, "all_electrons_eV": 128.3, "VASP_eV": {"Be and Bi at 400 eV": 66.53, "Be_sv and Bi_d at 400 eV": 102.4, "Be_sv_GW and Bi_sv_GW at 900 eV": 137.9}, "error_in_%": {"Be and Bi at 400 eV": -48.1, "Be_sv and Bi_d at 400 eV": -20.2, "Be_sv_GW and Bi_sv_GW at 900 eV": 7.5}}, {"distance_Å": 0.9, "all_electrons_eV": 81.63, "VASP_eV": {"Be and Bi at 400 eV": 50.36, "Be_sv and Bi_d at 400 eV": 64.22, "Be_sv_GW and Bi_sv_GW at 900 eV": 88.68}, "error_in_%": {"Be and Bi at 400 eV": -38.3, "Be_sv and Bi_d at 400 eV": -21.3, "Be_sv_GW and Bi_sv_GW at 900 eV": 8.6}}, {"distance_Å": 1.0, "all_electrons_eV": 53.24, "VASP_eV": {"Be and Bi at 400 eV": 38.0, "Be_sv and Bi_d at 400 eV": 42.67, "Be_sv_GW and Bi_sv_GW at 900 eV": 57.47}, "error_in_%": {"Be and Bi at 400 eV": -28.6, "Be_sv and Bi_d at 400 eV": -19.9, "Be_sv_GW and Bi_sv_GW at 900 eV": 7.9}}, {"distance_Å": 1.1, "all_electrons_eV": 35.33, "VASP_eV": {"Be and Bi at 400 eV": 28.42, "Be_sv and Bi_d at 400 eV": 30.37, "Be_sv_GW and Bi_sv_GW at 900 eV": 36.95}, "error_in_%": {"Be and Bi at 400 eV": -19.6, "Be_sv and Bi_d at 400 eV": -14.0, "Be_sv_GW and Bi_sv_GW at 900 eV": 4.6}}, {"distance_Å": 1.2, "all_electrons_eV": 23.62, "VASP_eV": {"Be and Bi at 400 eV": 20.92, "Be_sv and Bi_d at 400 eV": 22.29, "Be_sv_GW and Bi_sv_GW at 900 eV": 24.09}, "error_in_%": {"Be and Bi at 400 eV": -11.5, "Be_sv and Bi_d at 400 eV": -5.7, "Be_sv_GW and Bi_sv_GW at 900 eV": 2.0}}, {"distance_Å": 1.3, "all_electrons_eV": 15.7, "VASP_eV": {"Be and Bi at 400 eV": 15.0, "Be_sv and Bi_d at 400 eV": 15.99, "Be_sv_GW and Bi_sv_GW at 900 eV": 15.97}, "error_in_%": {"Be and Bi at 400 eV": -4.4, "Be_sv and Bi_d at 400 eV": 1.9, "Be_sv_GW and Bi_sv_GW at 900 eV": 1.7}}, {"distance_Å": 1.4, "all_electrons_eV": 10.16, "VASP_eV": {"Be and Bi at 400 eV": 10.33, "Be_sv and Bi_d at 400 eV": 10.79, "Be_sv_GW and Bi_sv_GW at 900 eV": 10.39}, "error_in_%": {"Be and Bi at 400 eV": 1.6, "Be_sv and Bi_d at 400 eV": 6.2, "Be_sv_GW and Bi_sv_GW at 900 eV": 2.3}}, {"distance_Å": 1.5, "all_electrons_eV": 6.224, "VASP_eV": {"Be and Bi at 400 eV": 6.631, "Be_sv and Bi_d at 400 eV": 6.663, "Be_sv_GW and Bi_sv_GW at 900 eV": 6.379}, "error_in_%": {"Be and Bi at 400 eV": 6.5, "Be_sv and Bi_d at 400 eV": 7.1, "Be_sv_GW and Bi_sv_GW at 900 eV": 2.5}}, {"distance_Å": 1.6, "all_electrons_eV": 3.415, "VASP_eV": {"Be and Bi at 400 eV": 3.795, "Be_sv and Bi_d at 400 eV": 3.628, "Be_sv_GW and Bi_sv_GW at 900 eV": 3.507}, "error_in_%": {"Be and Bi at 400 eV": 11.1, "Be_sv and Bi_d at 400 eV": 6.2, "Be_sv_GW and Bi_sv_GW at 900 eV": 2.7}}, {"distance_Å": 1.8, "all_electrons_eV": 0.085, "VASP_eV": {"Be and Bi at 400 eV": 0.296, "Be_sv and Bi_d at 400 eV": 0.131, "Be_sv_GW and Bi_sv_GW at 900 eV": 0.134}}]}, "run_times": ["a free atom's levels in PySCF, in r²SCAN and then Hartree–Fock, to choose its frozen core, 2 runs (1 atoms): 2 to 11 s each on 16 vCPUs (AMD EPYC, Intel Xeon).", "all-electron runs of a free atom in PySCF: a search of its configurations in r²SCAN, and then LDA, PBE0, ωB97M-V, Hartree–Fock, MP2 and CCSD(T), 2 runs (1 atoms): 6 to 89 s each on 16 vCPUs (AMD EPYC, Intel Xeon).", "all-electron runs of the pair at each distance in PySCF: a search of its configurations in r²SCAN, and then LDA, PBE0, ωB97M-V, Hartree–Fock, MP2 and CCSD(T) (2 atoms): 1,323 s on 32 vCPUs (AMD EPYC).", "a search of the pair's configurations, in all-electron Hartree–Fock in PySCF (2 atoms): 1,155 s on 16 vCPUs (AMD EPYC).", "all-electron r²SCAN single points without spin in PySCF, of the pair and its atoms (2 atoms): 121 s on 16 vCPUs (Intel Xeon)."]}